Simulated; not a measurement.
{"formula": "Sr2Pt6GeSi", "space_group": "C2/m", "property": "Bader charges", "method": {"name": "r²SCAN, with Bader's analysis of the density", "program": "our DFT code", "known_error": "In our tests on over 100 crystals, our DFT code's and VASP's mean charges of an element differed by 0.01 e in the median, and by about 0.3 e at most, in perchlorates, where our DFT code's match a calculation with all the electrons."}, "notes": ["Sites are numbered by element in the order of the structure's list, and are given only where an element's atoms differ by 0.05 e or more.", "A Bader charge is not an oxidation state: in a salt it's usually smaller, and in an alloy it also counts how the atoms share the space.", "Our own script averages the atoms' charges, and gives any maximum of the density on a bond between two like atoms of a non-metal or metalloid to those atoms.", "Electrons between the atoms, as in an electride, count as an atom's unless the density has a maximum there.", "The values leave out spin–orbit coupling."], "values": {"mean_charges_e": {"Sr": 1.48, "Pt": -0.8, "Ge": 0.49, "Si": 1.38}, "charges_of_unlike_sites_e": {"Pt1": -0.74, "Pt2": -0.84}, "mean_basin_volumes_Å3": {"Sr": 18.5, "Pt": 23.9, "Ge": 14.9, "Si": 10.0}}, "structure": {"cell": {"a": 12.022, "b": 5.602, "c": 8.044, "beta": 130.76}, "sites": [["Sr", "4i", 0.2541, 0, 0.8067], ["Pt", "4i", 0.2516, 0, 0.3649], ["Pt", "8j", 0.0262, 0.2491, 0.2835], ["Ge", "2a", 0, 0, 0], ["Si", "2d", 0, 0.5, 0.5]], "relaxed_in": "r²SCAN", "starting_structure": "a calculated one from the Alexandria database"}, "ground_state": {"method": "r²SCAN", "program": "our DFT code", "energy_above_hull_meV_per_atom": 64, "magnetic_order": "none"}, "run_times": {"this_property": ["Our DFT code, r²SCAN single point with Bader charges (10 atoms, 486 k-points): 12 s on 16 vCPUs (AMD EPYC)."]}}